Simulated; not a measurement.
{"formula": "Pb3Zr2TiO9", "space_group": "P3m1", "property": "spontaneous polarisation and its reversal", "method": {"name": "r²SCAN, by the Berry phase along a path from a relaxed non-polar structure, at 0 K", "program": "The DFT code, with our own scripts for that structure, the path, the branch and the barrier", "known_error": "In our tests on 22 ferroelectric phases, the polarisation at 0 K was typically 28% from the one measured at finite temperature and usually too high, by half or more in all five with barriers under 5 meV per atom. At worst it was 6.6 times the measured one in SrBi₂Ta₂O₉ and 3.5 times in Sn₂P₂S₆, or 1.9 and 2.3 times other published values, which we took up only after seeing those misses. No measurement tests the barrier or the field."}, "notes": ["The polarisation is the change from the reference, a non-polar structure halfway to the reversed crystal, on the one branch that the Berry phase follows over 6 points of a path from there to the crystal, which are interpolated and not relaxed. It is the charge that this route carries, and one that moves other atoms, or turns whole molecules, can give another size or the opposite sign.", "The reference was relaxed with its symmetry held, and is given with its own axes, origin and order of sites.", "The shifts of the crystal's sites run from the reference to the crystal, and are measured from the mean of the O atoms.", "The reference is the top of the path. Another route could be easier.", "The ideal field comes from the path's steepest slope of the energy against the polarisation, with the whole crystal turning over at once. Real crystals switch at far lower fields, by moving the walls between domains, if they don't break down first.", "Of three far references that were found, DFT was given only the two that a learned potential, PET-OMat, chose after relaxing each itself. No value here is the potential's.", "References were sought only in the crystal's primitive cell. An antipolar order that needs a larger cell wasn't tried, and could lie far lower, even below the crystal.", "Where a cation has a lone pair, as Pb, Bi and Sn can, r²SCAN can greatly overstate the polar distortion, as it did in PbTiO₃ and Sn₂P₂S₆.", "The values leave out spin–orbit coupling.", "The remaining notes are on the crystal's structure and ground state.", "In a wide-gap oxide of Ti, V, Nb, Ta, Mo or W, the gap in r²SCAN is typically 0 to 15% below the measured edge of absorption, by our tests.", "With spin–orbit coupling a gap in r²SCAN is usually too narrow, so it needn't be nearer the real one than the gap without."], "caution": "Some of these results are doubtful; see the notes after them.", "values": {"spontaneous_polarisation_μC_per_cm2": 75.9, "switching_barrier_upper_bound_meV_per_atom": 33.2, "polar_well_depth_upper_bound_meV_per_atom": 33.2, "ideal_switching_field_upper_bound_MV_per_cm": 7.8, "its_components_along_the_axes_μC_per_cm2": {"c": -75.9}, "quanta_between_branches_μC_per_cm2": {"c": 55.2}, "shifts_along_the_polarisation_Å": {"Pb1": 0.65, "Pb2": 0.41, "Pb3": 0.62, "Zr1": 0.26, "Zr2": 0.22, "Ti": 0.25, "O1": 0.0, "O2": 0.01, "O3": -0.01}, "reference_band_gap_eV": 2.91, "reference_energy_above_the_crystal_meV_per_atom": 33.2, "reference_structure": {"space_group": "P-3m1", "cell": {"a": 5.764, "c": 7.099}, "sites": [["Pb", "1a", 0, 0, 0], ["Pb", "2d", "1/3", "2/3", 0.3492], ["Zr", "2d", "1/3", "2/3", 0.8298], ["Ti", "1b", 0, 0, 0.5], ["O", "3e", 0.5, 0, 0], ["O", "6i", 0.1619, 0.8381, 0.6574]]}}, "structure": {"cell": {"a": 5.787, "c": 7.201}, "sites": [["Pb", "1a", 0, 0, 0], ["Pb", "1b", "1/3", "2/3", 0.3345], ["Pb", "1c", "2/3", "1/3", 0.6543], ["Zr", "1a", 0, 0, 0.535], ["Zr", "1b", "1/3", "2/3", 0.88], ["Ti", "1c", "2/3", "1/3", 0.2056], ["O", "3d", 0.1593, 0.8407, 0.7409], ["O", "3d", 0.4997, 0.5003, 0.0823], ["O", "3d", 0.8225, 0.1775, 0.3996]], "relaxed_in": "r²SCAN", "starting_structure": "a calculated one from the Materials Project"}, "ground_state": {"method": "r²SCAN", "program": "dft", "energy_above_hull_meV_per_atom": 36, "magnetic_order": "none"}, "notes_on_the_results": {"notes": ["The path has a gap at every point that was calculated.", "The search went on to far references, which take a large shear, or a shift of over 1.2 Å for some atom or 0.56 Å as a root mean square. Their paths' values are printed only for comparison, since a real crystal may well not switch by so long a route.", "A far one, in space group P312, lies 716 meV per atom above the crystal. Its unrelaxed path's barrier is 716 meV per atom, and it carries 75.9 μC/cm².", "A far one, in space group P-31m, lies 797 meV per atom above the crystal. Its unrelaxed path's barrier is 797 meV per atom, and it carries 75.9 μC/cm².", "The remaining notes are on the crystal's structure and ground state.", "Another structure of this formula, one from the Materials Project in space group Cm, lies 9 meV per atom below the crystal."]}, "run_times": {"this_property": ["r²SCAN relaxation, 3 runs (15 atoms, 4×4×4 k-mesh): from 19 s (8 steps) to 31 s (9 steps) on 4 vCPUs (AMD EPYC), summing to 74 s.", "r²SCAN relaxation, 3 runs (15 atoms, 2 steps): from 7 s to 8 s (both of those: 96 k-points) on 16 vCPUs (AMD EPYC), summing to 22 s.", "r²SCAN single point, 2 runs (15 atoms): 14 s (243 k-points) and 20 s (192 k-points) on 4 vCPUs (AMD EPYC).", "r²SCAN single point with band energies, 5 runs (15 atoms): from 10 s (4×4×4 k-mesh, bands at 10 k-points) to 24 s (5×5×5 k-mesh, bands at 25 k-points) on 4 vCPUs (AMD EPYC), summing to 82 s.", "r²SCAN single point with band energies, 2 runs (15 atoms, 5×5×5 k-mesh, bands at 95 k-points): 9 to 14 s each on 16 vCPUs (AMD EPYC).", "r²SCAN single point with Berry-phase polarisation, 9 runs (15 atoms): from 26 s (100 k-points) to 76 s (294 k-points) on 4 vCPUs (AMD EPYC), summing to 6.7 min.", "r²SCAN single point with Berry-phase polarisation, 16 runs (15 atoms, 294 k-points): 37 to 55 s each on 16 vCPUs, summing to 11 min.", "The learned potential PET-OMat, screening of polarisation-switching paths (15 atoms, 3 paths): 14 s on 4 vCPUs (Intel Xeon).", "Together these used 3.9 vCPU-hours."]}}